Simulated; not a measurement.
{"formula": "Ba2GdPaO6", "space_group": "Fm-3m", "property": "electric field gradients and quadrupole couplings", "method": {"name": "r²SCAN", "program": "dft", "known_error": "In our tests on 74 crystals, none a known magnet or with a U, 83 quadrupole couplings lay typically 10% from the measured ones, but small ones can be far off, and in four salts with nearly degenerate d orbitals Fe's Mössbauer splittings were mostly 1.6 to 3 times too large."}, "notes": ["The gradients are for atoms at rest. Vzz is the tensor's principal value of largest size. A coupling is the size of eQVzz/h, for the isotope's tabulated quadrupole moment Q (Stone, IAEA, INDC(NDS)-0833, 2021).", "Spin–orbit coupling is left out, which can move the gradients at and beside Gd and Pa. In our tests it moved some heavy elements' by next to nothing, and Bi's in Bi₂Se₃ by over half.", "The gradients are those of the magnetic state, whose order, uneven filling of the orbitals or slight distortion can give a site a gradient or an asymmetry that the structure's symmetry forbids. Where it makes a site's atoms differ, the largest is given. An NQR line leaves out the hyperfine field of that order, which would split it.", "The remaining notes are on the crystal's structure and ground state.", "Few compounds of Pa have been made, so a missing competing phase is likelier than usual.", "The gap in r²SCAN is typically 20 to 30% too narrow, by our tests.", "With spin–orbit coupling a gap in r²SCAN is usually too narrow, so it needn't be nearer the real one than the gap without.", "r²SCAN can choose the wrong magnetic order, or give one to a crystal that really has none."], "caution": "The crystal's structure or ground state is in some doubt; see the notes after the results.", "structure": {"cell": {"a": 8.862}, "sites": [["Ba", "8c", 0.25, 0.25, 0.25], ["Gd", "4a", 0, 0, 0], ["Pa", "4b", 0.5, 0.5, 0.5], ["O", "24e", 0.2556, 0, 0]], "relaxed_in": "r²SCAN", "starting_structure": "a calculated one from the Materials Project"}, "values": {"sites": {"Ba": {"Vzz_1e21_V_per_m2": 0.0}, "Gd": {"Vzz_1e21_V_per_m2": 0.0}, "Pa": {"Vzz_1e21_V_per_m2": 0.0}, "O": {"Vzz_1e21_V_per_m2": -2.9, "asymmetry": 0.0, "Vzz_axis": "along ⟨100⟩ (along its bonds to Gd and Pa)", "isotope": "17O", "quadrupole_coupling_size_MHz": 1.8, "highest_NQR_line_MHz": 0.539}}}, "ground_state": {"method": "r²SCAN", "program": "dft", "energy_above_hull_meV_per_atom": 44, "magnetic_order": "ferromagnetic", "kind_of_order_is_decided_in_this_method": false}, "notes_on_the_results": {"notes": ["Among the atoms of O, Vzz lies along 3 different directions.", "By Löwdin's projections, O's p orbital along the axis of Vzz holds 1.62 electrons, and the two across it 1.64 each on average. These counts move charge from anions to cations, so they compare only between sites with like neighbours, and to about 0.03 electron. In our tests an imbalance of under 0.2 electron followed the gradient poorly.", "The remaining notes are on the crystal's structure and ground state.", "The crystal lies 44 meV per atom above another structure of this formula, one built by analogy with a form of Ba₂NdTaO₆, in space group C2/m.", "The magnetic order is undecided, since the lowest states are too close to rank with confidence.", "The gap depends on the order: in r²SCAN and on the same k-points, another state, with opposed spins and no net moment, has a gap that is 0.06 eV wider."]}, "run_times": {"this_property": ["r²SCAN single point with electric field gradients (10 atoms, 6×6×6 k-mesh, spin-polarised): 54 s on 4 vCPUs (Intel Xeon).", "r²SCAN single point (10 atoms, 6×6×6 k-mesh, spin-polarised): 48 s on 4 vCPUs (Intel Xeon).", "Together these used 6.8 vCPU-minutes."]}}